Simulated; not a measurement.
{"formula": "ZnFe2Cl8", "space_group": "C2/m", "property": "altermagnetism and spin splitting", "method": {"name": "r²SCAN+U+rVV10 (U = 2.5 eV on Fe)", "program": "dft", "known_error": "Its classing of a given order agreed with a second analysis for all 137 antiferromagnets in our tests, so it is as sure as the calculated order and structure."}, "notes": ["These values belong to the calculated collinear order, which may well not be the real one, and another order would have others.", "The remaining notes are on the crystal's structure and ground state.", "In our tests on five chlorides and bromides, the gap in r²SCAN with a U was up to 1.5 eV too narrow.", "r²SCAN+U+rVV10 can choose the wrong magnetic order, or give one to a crystal that really has none."], "caution": "The crystal's structure or ground state is in some doubt; see the notes after the results.", "structure": {"cell": {"a": 12.719, "b": 7.35, "c": 5.948, "beta": 92.54}, "sites": [["Zn", "2a", 0, 0, 0], ["Fe", "4i", 0.1729, 0, 0.6196], ["Cl", "4i", 0.166, 0, 0.2454], ["Cl", "4i", 0.3359, 0, 0.7293], ["Cl", "8j", 0.0813, 0.2297, 0.7662]], "relaxed_in": "r²SCAN+U+rVV10 (U = 2.5 eV on Fe)", "starting_structure": "a calculated one from the Alexandria database"}, "values": {"is_altermagnet": false, "largest_spin_moment_within_a_sphere_μB": 3.85}, "ground_state": {"method": "r²SCAN+U+rVV10", "program": "dft", "energy_above_hull_meV_per_atom": 72, "magnetic_order": "antiferromagnetic"}, "notes_on_the_results": {"notes": ["In the calculated order, spins are opposed in all of the Fe–Fe pairs at 4.43 Å and in all at 4.56 Å. The real crystal's pattern can be another.", "It isn't an altermagnet, since an inversion takes one spin's atoms to the other's, which makes the two spins' bands the same at every k-point. None of the orders that were searched is one.", "The remaining notes are on the crystal's structure and ground state.", "The crystal's relaxation moved far from the starting structure."]}}